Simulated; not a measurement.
{"formula": "PtSe2", "space_group": "R-3m", "property": "band gap under pressure", "method": {"name": "r²SCAN+rVV10, from cells of slightly less and more volume with the shape and atoms relaxed, at 0 K", "program": "dft", "known_error": "In our tests of r²SCAN on nine mostly stiff crystals without moments, the gap's dE/d ln V was on average 1.0 eV from the measured one and its dE/dP 7 meV per GPa, though a soft crystal's error per GPa can be many times that."}, "notes": ["Its molecules, chains or layers are only weakly bound to one another, so the modulus, and any slope per GPa, is rough.", "The slopes leave out spin–orbit coupling, which can change them."], "caution": "The crystal's structure or ground state is in some doubt; see the notes after the results.", "structure": {"cell": {"a": 3.692, "c": 17.276}, "sites": [["Pt", "3a", 0, 0, 0], ["Se", "6c", 0, 0, 0.2568]], "relaxed_in": "r²SCAN+rVV10", "starting_structure": "a calculated one from the Open Quantum Materials Database"}, "values": {"gap_slope_with_pressure_meV_per_GPa": -228, "gap_slope_with_log_volume_eV": 7.27, "least_direct_gap_slope_with_log_volume_eV": 2.98, "hydrostatic_bulk_modulus_GPa": 31.9}, "ground_state": {"method": "r²SCAN+rVV10", "program": "dft", "energy_above_hull_meV_per_atom": 10, "band_gap_eV": 0.47, "band_gap_with_spin_orbit_eV": 0.44, "magnetic_order": "none"}, "notes_on_the_results": {"notes": ["With 2% less and more volume (steps of 0.02 in ln V), and the shape and atoms relaxed, the pressure changes by +0.72 and −0.55 GPa, which is a bulk modulus of 31.9 GPa. Each 1% of volume changes a by 0.09% and c by 0.82%.", "The r²SCAN+rVV10 gap changes by −149 meV when squeezed and by +142 meV when stretched, so dE/d ln V is 7.27 eV and dE/dP is −228.3 meV per GPa.", "The least direct gap changes by −60 meV when squeezed and by +59 meV when stretched, so its dE/d ln V is 2.98 eV and its dE/dP is −93.4 meV per GPa.", "The remaining notes are on the crystal's structure and ground state.", "The crystal lies 10 meV per atom above another structure of this formula, a measured one (COD 1539198) in space group P-3m1.", "In r²SCAN+rVV10, a gap as narrow as this crystal's is often half the real one, or less."]}, "run_times": {"this_property": ["r²SCAN+rVV10 relaxation in a fixed cell, 5 runs (3 atoms, 675 k-points): from 6 s (1 step) to 12 s (3 steps) on 4 vCPUs (AMD EPYC), summing to 39 s.", "r²SCAN+rVV10 single point with band energies, 3 runs (3 atoms): from 6 s (338 k-points, bands at 39 k-points) to 7 s (338 k-points, bands at 40 k-points) on 4 vCPUs (AMD EPYC), summing to 20 s.", "Together these used 3.9 vCPU-minutes."]}}